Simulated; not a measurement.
{"formula": "Sn5(BF4)F9", "space_group": "P2_1/c", "property": "point defect", "of": {"defect": "F vacancy", "site": ["F", "4e", 0.1179, 0.0162, 0.5026]}, "method": {"name": "HSE06 supercell at one k-point, with the atoms held where r²SCAN+rVV10 left them after a search in PBEsol, and corrected for its size", "program": "VASP 6.6.1, with our DFT code for the band gap and the permittivities, and pydefect 0.10.1 for the correction", "known_error": "Seven anion vacancies' levels were 0.5 eV from measured ones on average."}, "notes": ["A charge more negative than −1 would be unusual for this defect, and isn't counted.", "Only the nearest neighbours are listed, so longer bonds may be left out.", "The remaining notes are on the crystal's structure and ground state.", "The gap of a halide in r²SCAN+rVV10 is typically 25 to 35% too narrow, by our tests."], "caution": "Some of these results are doubtful; see the notes after them.", "values": {"host_band_gap_eV": 4.92, "stable_charges": [1, 0, -1], "further_charges_may_be_stable": true, "transition_levels": [{"charges": "+1/0", "above_valence_band_eV": 3.11, "below_conduction_band_eV": 1.81}, {"charges": "0/-1", "above_valence_band_eV": 3.21, "below_conduction_band_eV": 1.71}]}, "structure": {"cell": {"a": 13.453, "b": 7.546, "c": 13.801, "beta": 119.36}, "sites": [["Sn", "4e", 0.0517, 0.109, 0.3423], ["Sn", "4e", 0.1251, 0.5961, 0.5054], ["Sn", "4e", 0.2348, 0.084, 0.6811], ["Sn", "4e", 0.2982, 0.6096, 0.8183], ["Sn", "4e", 0.3791, 0.16, 0.9984], ["B", "4e", 0.4237, 0.6989, 0.1328], ["F", "4e", 0.0132, 0.1396, 0.9541], ["F", "4e", 0.078, 0.0908, 0.6834], ["F", "4e", 0.1179, 0.0162, 0.5026], ["F", "4e", 0.1452, 0.6229, 0.8242], ["F", "4e", 0.1934, 0.0307, 0.1639], ["F", "4e", 0.2017, 0.6952, 0.176], ["F", "4e", 0.2266, 0.1545, 0.0014], ["F", "4e", 0.2713, 0.1677, 0.3666], ["F", "4e", 0.3038, 0.5249, 0.3711], ["F", "4e", 0.3645, 0.6373, 0.6088], ["F", "4e", 0.3555, 0.5749, 0.0509], ["F", "4e", 0.445, 0.6388, 0.2362], ["F", "4e", 0.4741, 0.2244, 0.3688]], "relaxed_in": "r²SCAN+rVV10", "starting_structure": "a calculated one from the Materials Project"}, "ground_state": {"method": "r²SCAN+rVV10", "program": "our DFT code", "energy_above_hull_meV_per_atom": 0, "magnetic_order": "none"}, "notes_on_the_results": {"notes": ["Charges from +1 to −3 were calculated, in a supercell of 152 atoms whose images lie 13.8 Å apart. There, at one mean-value k-point, away from Γ, VASP relaxed 17 defect structures with PBEsol, and then, with r²SCAN+rVV10, the best at each charge that the defect held. A relaxation stops, often at its first step in the second functional, once it is predicted to gain under 4 meV more in the first or 8 meV in the second, and that gain is counted. One that runs out of steps may have up to 50 meV left. The size correction (after Kumagai and Oba) uses a static permittivity of 10.8 to 17.4 by axis. Of three sites it is on the one that is lowest at a charge of +1, by 0.16 and 0.99 eV in PBEsol. Its other charges were started only there, and on another site its levels may differ. Of the 13 sites that F has, only three were calculated.", "VASP then ran HSE06 on five of the defect's structures and on the perfect cell, with the atoms held. Those are the states that were stable in r²SCAN or might become so, and the hybrid hasn't tested any other charge. The valence-band top is the perfect cell's highest level, moved by r²SCAN's step from its k-point to the true top, and the gap of 4.9 eV is HSE06's by our DFT code. These values leave out spin–orbit coupling, which narrows the ground state's gap by 0.03 eV.", "The study in r²SCAN has these doubts. At a charge of −3, but for the move of the conduction-band bottom to HSE06's, electrons are bound hardly more deeply than in the perfect crystal, if at all, and may lie on the host. So that charge isn't counted. Whether a charge more negative than −1 is stable isn't known, since that turns on an energy that this method can't give. The hybrid ran only on its structures, so a level beside a charge of −3 isn't settled here either.", "As the Fermi level rises through the gap, the defect's charge seems to go from +1 to 0, then −1, then −3. (+1/0) lies 3.11 eV above the valence-band top and 1.81 eV below the conduction-band bottom. (0/−1) lies 3.21 eV above the valence-band top and 1.71 eV below the conduction-band bottom. (−1/−3) isn't settled, and came out 3.96 eV above the valence-band top and 0.97 eV below the conduction-band bottom. It takes more than one electron at once (negative U), and there the charge −2 lies 0.35 eV higher.", "Counting from the valence-band top, the study from r²SCAN+rVV10's energies, in the same gap, has (+1/0) at 3.03 eV; (0/−1) at 3.06 eV; (−1/−3) at 3.81 eV. Not all of that study's levels are settled.", "At a charge of +1, its 2 nearest Sn (at first 2.06 to 2.24 Å away) move about 0.4 Å outwards. At a charge of 0, with one unpaired electron and 87% of the atoms' spin on two Sn, its 2 nearest Sn (at first 2.06 to 2.24 Å away) move about 0.35 Å inwards. At a charge of −1, one Sn atom nearby moves 1.0 Å towards the site, and then has 3 F at 2.17 to 2.23 Å, while one other Sn atom moves 0.5 Å towards the site. At a charge of −3, one Sn atom nearby moves 1.5 Å towards the site, and then has 3 F at 2.18 to 2.38 Å, while one other Sn atom moves 1.1 Å.", "At a charge of −3 the defect has more electrons than its kind usually holds. The extra electrons may be trapped on the host's atoms beside it, and no run shows whether they would be lower if trapped far away.", "The charge 0 is stable by only 0.05 eV, which is within this method's error, so it may not be stable at all. HSE06 often makes so wide a gap too narrow, by a few tenths of an eV or, in the widest, by over 2 eV, so levels may lie further from one edge or both than is given, and one just inside the true gap may be missed.", "The remaining notes are on the crystal's structure and ground state.", "The crystal's relaxation moved far from the starting structure."]}, "run_times": {"this_property": ["Our DFT code, r²SCAN single point, 2 runs (76 atoms): 9 s (9 k-points) and 35 s (45 k-points) on 16 vCPUs (AMD EPYC).", "Our DFT code, r²SCAN single point with band energies, 4 runs (76 atoms): from 26 s (24 k-points, bands at 4 k-points) to 70 s (9 k-points, bands at 52 k-points) on 16 vCPUs (AMD EPYC), summing to 3.1 min.", "Our DFT code, HSE06 single point with band energies (76 atoms, 9 k-points, bands at 3 k-points): 11 min on 32 vCPUs (AMD EPYC).", "Our DFT code, r²SCAN DFPT Γ-point phonons, permittivity and Born charges with their ground state (76 atoms, 9 k-points, further k-points of its own for the field's response): 6.0 min on 16 vCPUs (AMD EPYC).", "pydefect, finite-size charge corrections, 22 runs: 2 to 4 s each on 4 vCPUs, summing to 57 s.", "Its runs, timed or not, include those on the perfect crystal, and the semilocal search for the defect's structures."]}}